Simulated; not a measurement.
{"formula": "Sr2Ir3Zn9", "space_group": "C2/c", "property": "Mössbauer parameters", "of": {"nucleus": "193Ir"}, "method": {"name": "r²SCAN", "program": "dft", "known_error": "These runs use's own PAW data, which differ from the ground state's."}, "notes": ["Spin–orbit coupling is left out, which can move the gradients at and beside Ir. In our tests it moved some heavy elements' by next to nothing, and Bi's in Bi₂Se₃ by over half.", "The line was fitted to shifts from −2.26 to +0.26 mm/s, so one outside that range may be further off."], "caution": "Some of these results are doubtful; see the notes after them.", "values": {"sites": {"Ir1": {"isomer_shift_mm_per_s": 0.31, "quadrupole_splitting_mm_per_s": -1.14, "Vzz_1e21_V_per_m2": -7.07, "asymmetry": 0.53, "Vzz_axis": "at 59° to its shortest bond (to Zn)"}, "Ir2": {"isomer_shift_mm_per_s": 0.2, "quadrupole_splitting_mm_per_s": 1.19, "Vzz_1e21_V_per_m2": 7.45, "asymmetry": 0.46, "Vzz_axis": "at 67° to its shortest bond (to Zn)"}}, "mean_isomer_shift_mm_per_s": 0.23}, "structure": {"cell": {"a": 13.426, "b": 7.628, "c": 10.823, "beta": 116.94}, "sites": [["Sr", "8f", 0.174, 0.0887, 0.2454], ["Ir", "4c", 0.25, 0.25, 0], ["Ir", "8f", 0.0854, 0.2395, 0.5013], ["Zn", "4e", 0, 0.3581, 0.25], ["Zn", "8f", 0.0618, 0.0874, 0.9333], ["Zn", "8f", 0.084, 0.4179, 0.0067], ["Zn", "8f", 0.1024, 0.3023, 0.7474], ["Zn", "8f", 0.2255, 0.4185, 0.4448]], "relaxed_in": "r²SCAN", "starting_structure": "a calculated one from the Alexandria database"}, "ground_state": {"method": "r²SCAN", "program": "dft", "energy_above_hull_meV_per_atom": 43, "magnetic_order": "none"}, "notes_on_the_results": {"notes": ["The parameters are for atoms at rest. Velocities are for the γ ray of 73 keV. The splitting has the sign of eQVzz, for the ground level's tabulated quadrupole moment Q of +751 mb (Stone, IAEA, INDC(NDS)-0833, 2021). A site's number counts its element's sites in the structure's order.", "At Ir1, a coarser mesh of k-points changes the quadrupole splitting by 0.10 mm/s.", "At Ir2, a coarser mesh of k-points changes the quadrupole splitting by 0.07 mm/s.", "By Löwdin's projections in the DFT code, Ir1's d orbitals hold 8.58 electrons, and dxy + dx²−y² − (dxz + dyz)/2 − dz² is +0.01, with z along the axis of Vzz; Ir2's d orbitals hold 8.55 electrons, and dxy + dx²−y² − (dxz + dyz)/2 − dz² is 0.00, with z along the axis of Vzz. These counts move charge from anions to cations, so they compare only between sites with like neighbours, and to about 0.03 electron. A positive imbalance makes Vzz more positive, but uneven p orbitals, which aren't counted, often outweigh it.", "The isomer shift is against Ir metal, from the density at the nucleus by a straight line that is fitted to the measured shifts of 7 sites. So few sites make the known error itself unsure, and five of them are complex ions, which we calculated in salts of our own choice."]}, "run_times": {"this_property": ["r²SCAN single point with electric field gradients (28 atoms, 240 k-points): 1.7 min on 16 vCPUs (Intel Xeon).", "r²SCAN single point with electric field gradients on a coarser k-mesh as a check (28 atoms, 108 k-points): 74 s on 4 vCPUs (Intel Xeon).", "r²SCAN single point (28 atoms, 200 k-points): 4.5 min on 16 vCPUs (Intel Xeon).", "Together these used 1.7 vCPU-hours."]}}